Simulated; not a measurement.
{"formula": "TaV2O6", "space_group": "Amm2", "property": "core-level binding energy in X-ray photoemission", "of": {"line": "V 2p3/2"}, "method": {"name": "HSE06 without the valence electrons' spin–orbit coupling, with a core electron taken out of one atom in a supercell of 72 atoms, and the valence electrons relaxed (ΔSCF)", "program": "dft", "known_error": "In our tests without moments, this calculation in HSE06 put 15 measured lines of elements past Ti too low by 0.4 to 2.8 eV, so only differences between one element's crystals should be set against measurements."}, "notes": ["Counted from the valence band's top, an energy tells as much of that top as of the atom's charge, and a spectrum that is counted from the Fermi level would lie higher.", "The sites of V are numbered as the structure lists them, and a value without a site is the mean over its atoms.", "The energies are the calculation's own, with no measured line to set their scale. In the supercell, the DFT code's search for a lower state of the electrons was off. Satellites, vibrations and surfaces are left out.", "The remaining notes are on the crystal's structure and ground state.", "In our tests on oxides, the gap in r²SCAN with a U missed measured ones by 0.5 eV on average, and was about as often too wide as too narrow.", "r²SCAN+U can choose the wrong magnetic order, or give one to a crystal that really has none.", "With a U, an order of the d orbitals can distort a crystal far more than it really does."], "structure": {"cell": {"a": 9.049, "b": 6.5, "c": 6.526}, "sites": [["Ta", "2a", 0, 0, 0], ["Ta", "2b", 0.5, 0, 0.4671], ["V", "4c", 0.1658, 0, 0.4961], ["V", "4c", 0.3328, 0, 0.9718], ["O", "2a", 0, 0, 0.2915], ["O", "2a", 0, 0, 0.684], ["O", "4c", 0.3346, 0, 0.2878], ["O", "4c", 0.3391, 0, 0.697], ["O", "4e", 0.5, 0.195, 0.9948], ["O", "8f", 0.1686, 0.1967, 0.9867]], "relaxed_in": "r²SCAN+U (U = 1 eV on V)", "starting_structure": "a calculated one from the Alexandria database"}, "values": {"binding_energy_from_the_valence_band_top_eV": 511.58, "binding_energy_from_the_valence_band_top_by_site_eV": {"V1": 511.24, "V2": 511.92}, "counted_from": "the valence band's top"}, "ground_state": {"method": "r²SCAN+U", "program": "dft", "energy_above_hull_meV_per_atom": 7, "magnetic_order": "ferromagnetic"}, "notes_on_the_results": {"notes": ["The same calculation in plain r²SCAN gives a mean of 515.10 eV. Part of that difference is the core's own, and alike in all of the element's crystals.", "The spins were started in the crystal's ferromagnetic order, but without its U. The calculated moment on V, if it is real, would split the line into a multiplet. The hole's spin is lined up with it in the cheaper way, and only that one energy is given. Whether the hole leaves its atom in the same spin state isn't checked.", "The hole leaves the supercell charged. The DFT code adds 0.20 eV for its periodic images, with the electrons' permittivity of 10.0 to 13.1 that it gives in PBEsol+U.", "The remaining notes are on the crystal's structure and ground state.", "The crystal's relaxation began in space group P4_2/mnm with 18 atoms in the primitive cell, and didn't keep that symmetry."]}, "run_times": {"this_property": ["HSE06 single point (18 atoms, 64 k-points, spin-polarised): 4.5 min on 16 vCPUs (Intel Xeon).", "PBEsol+U DFPT permittivity and Born charges with their ground state (18 atoms, 192 k-points, further k-points of its own for the field's response, spin-polarised): 2.2 min on 16 vCPUs (AMD EPYC).", "pydefect, image-charge correction: 2 s on 4 vCPUs (AMD EPYC).", "HSE06 ΔSCF core-level binding energy from a ground state and a core-hole run, 2 runs (72 atoms, 16 k-points, spin-polarised): 3.8 to 4.6 h each on 32 vCPUs.", "r²SCAN+U single point (18 atoms, 64 k-points, spin-polarised): 21 s on 4 vCPUs (AMD EPYC).", "r²SCAN single point (18 atoms, 64 k-points, spin-polarised): 39 s on 4 vCPUs (AMD EPYC).", "r²SCAN ΔSCF core-level binding energy from a ground state and a core-hole run, 2 runs (72 atoms, 16 k-points, spin-polarised): 6.0 min each on 16 vCPUs.", "Together these used 272 vCPU-hours."]}}